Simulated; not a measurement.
{"formula": "Ag3AsSe3", "space_group": "R3c", "property": "Bader charges", "method": {"name": "r²SCAN, with Bader's analysis of the density", "program": "our DFT code", "known_error": "In our tests on over 100 crystals, our DFT code's and VASP's mean charges of an element differed by 0.01 e in the median, and by about 0.3 e at most, in perchlorates, where our DFT code's match a calculation with all the electrons."}, "notes": ["A Bader charge is not an oxidation state: in a salt it's usually smaller, and in an alloy it also counts how the atoms share the space.", "Our own script averages the atoms' charges, and gives any maximum of the density on a bond between two like atoms of a non-metal or metalloid to those atoms.", "The remaining notes are on the crystal's structure and ground state.", "A real form can lie above another if it is made at high pressure or temperature. DFT can also misrank two forms, as r²SCAN puts rutile above anatase, and hcp Co above bcc.", "r²SCAN puts Cu's and Ag's filled d levels too high, so such a compound's gap is typically 0.6 to 1.1 eV too narrow, and can close."], "caution": "The crystal's structure or ground state is in some doubt; see the notes after the results.", "values": {"mean_charges_e": {"Ag": 0.32, "As": 0.53, "Se": -0.5}, "mean_basin_volumes_Å3": {"Ag": 21.9, "As": 22.8, "Se": 26.4}}, "structure": {"cell": {"a": 11.389, "c": 8.957}, "sites": [["Ag", "18b", 0.0306, 0.4071, 0], ["As", "6a", 0, 0, 0.1219], ["Se", "18b", 0.2132, 0.4517, 0.6569]], "relaxed_in": "r²SCAN", "starting_structure": "a measured one from the Crystallography Open Database"}, "ground_state": {"method": "r²SCAN", "program": "our DFT code", "energy_above_hull_meV_per_atom": 18, "magnetic_order": "none"}, "notes_on_the_results": {"notes": ["The remaining notes are on the crystal's structure and ground state.", "The crystal lies 18 meV per atom above another structure of this formula, in space group Pnma."]}, "run_times": {"this_property": ["Our DFT code, r²SCAN single point with Bader charges (14 atoms, 5×5×5 k-mesh): 33 s on 4 vCPUs (AMD EPYC)."]}}